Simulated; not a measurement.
{"step": "AlH3(N(CH3)3)* → AlH2(N(CH3)3)* + H*", "covered_by": "Cl*, 12 in the cell, or 8.8 a nm²", "face": "γ-TiAl(110)", "about": "Part of a network of reactions for the thermal atomic layer deposition of TiAl on itself. The slab was cut from the crystal at rev-vdW-DF2's lattice (a = 2.808, c = 4.064 Å), and is 8.4 Å thick, with its lowest 57% of atoms held and Al outermost. Its indices are those of the usual four-atom cell, whose a is √2 times that one. In rev-vdW-DF2 it had the lowest surface energy, by only 1 to 3%, of 8 endings of 5 low-index faces that aren't polar, each in its smallest cell, at chemical potentials midway between those of the film's equilibria with its two neighbouring solids. In rev-vdW-DF2's tests of this slab with Cl, CO and an adatom, a finer k-mesh than the energies' moved an energy of adsorption by up to 0.02 eV (1.3%), a wider cell (where the site was the same) by 0.02 eV (1.4%), and more held layers by 0.09 eV (6.0%), where the percentages are of those energies' mean size. The film is taken to be this form of the crystal, though it may grow in another, or be amorphous. The clean slab has no moment in rev-vdW-DF2, but r²SCAN+rVV10 has a magnetic state that is 5 meV an atom lower, which isn't used.", "method": "Plane-wave PAW DFT in our DFT code. rev-vdW-DF2 made the structures and vibrations, from starts that learned potentials proposed, and r²SCAN+rVV10, optB88-vdW and RPBE are single points on those structures. optB88-vdW is close kin to rev-vdW-DF2, so their agreement shows little. RPBE has no dispersion, so it binds large fragments too weakly, to the slab and to each other. A star marks what is adsorbed. Energies are electronic, with no zero-point energy unless they say so. PET-MAD ran with D3 dispersion. The slab is Al48Ti36, with its lowest 48 atoms held, in a cell of 1.37 nm² by 27.5 Å, with a dipole correction. Its k-mesh is 2×2 shifted for structures and 3×3 for energies, which are extrapolated from a Gaussian smearing of 0.2 eV. Each energy had a search for lower electronic states. rev-vdW-DF2's also tested for a magnet, and the other methods have spin only where it found one. In a bond or a structure the slab's atoms are marked (s) and the layer's (l), and z is from the slab's highest atom under the layer alone. Atoms count as bonded within 1.22 times the sum of their covalent radii plus 0.1 Å, and hollows of different stacking aren't told apart. Wavenumbers are with the slab held still, so by the reduced mass the stretch of a bond to one of its atoms is too low, by up to about half where that atom is much the lighter. The layer is held still too, so the stretch of a heavy atom's bond to one of its light atoms can be several times too low. The layer's copies are spectators, and whatever the equation names is added to them. Every structure has that same count, which stay whole on the slab but are arranged anew, and its energy is taken against the layer alone, as its own search arranged it, which needn't be the lowest way. What is added can squeeze the spectators into the rest of a small cell, which can cost more than on a wide face at this coverage. Only a metal atom that is added, bare or in a complex, may bond to spectators, and not if one of its ligands is their like. Any other bond to one counts as another species, and so as another step. Whether such a layer would form, or last at a process's temperature, isn't tested here. Each reactant and product is at its lowest found, in a cell of its own with the whole layer. But AlH3(N(CH3)3)* was sought by landing the free molecule, so a lower form may lie behind a barrier. A path may pass through such a form, and the values still count from the given one.", "the_layer_alone_in_rev-vdW-DF2": {"copies_by_their_bonds": {"Cl to 2 Al": 4, "Cl to 1 Al": 4, "Cl to 1 Al and 2 Ti": 2, "Cl to 2 Al and 2 Ti": 2}, "it_rebuilds_the_face": "It moves atoms of the slab by up to about 1.4 Å."}, "search": "The learned potential PET-MAD began 18 scans and 40 guesses with the bonds half made, tried tops in 64 further arrangements of the spectators, and refined the lowest. DFT tried 3 of its lowest paths, and a lower one may exist. Moves between sites, of the spectators too, are taken to be faster than the step.", "known_errors": ["Against 15 barriers of small molecules on Ru, Rh, Ir and NiAl, derived from measurements (three are those of functionals that match molecular beams, one of them RPBE), the mean absolute error was 0.41 eV (46% of the mean size) in rev-vdW-DF2, 0.50 (55%) in r²SCAN+rVV10, 0.35 (39%) in optB88-vdW and 0.16 (18%) in RPBE. On average rev-vdW-DF2 put the 7 from the gas 0.56 eV (77%) too low, the 5 splittings on the surface 0.29 eV (31%) too low and the 3 recombinations 0.28 eV (22%) too high. In rev-vdW-DF2, 29 differences between them of over 0.2 eV (0.87 on average) were 58% off, and 86% had the right sign. So rev-vdW-DF2 missed our pass mark (0.2 eV and 25%, with differences under 50% off and 85% right in sign). RPBE met it. Trends between faces are barely tested. No measured case had a halogen, a precursor or a large ligand, or was on Mo or a silicide.", "In all 26 whole reactions that were checked against tabulated enthalpies (of metal halides, carbonyls and RuO₄), all four methods put the way from the gaseous precursor to the film too far uphill, by a mean 1.6 to 1.9 eV a molecule (47% to 57% of the mean size). Their spread doesn't show this error, and how it's shared among the steps is unknown.", "That check is of clean faces. Among spectators only two values were checked, water's binding among O on Ru and CO's barrier to burning among O on Rh (with 0.44 of a layer, against the measured 0.5), and the mean absolute error was 0.18 eV (20% of the mean size) in rev-vdW-DF2, 0.33 (37%) in r²SCAN+rVV10, 0.18 (21%) in optB88-vdW and 0.27 (30%) in RPBE. These are too few for a pass.", "A lower arrangement may exist. A fragment that is no step's reactant has seldom had such a start.", "Of 161 random states and tops on covered faces, a search twice as long from another seed found one lower by over 0.1 eV for 29 (18%), by 1.12 eV at most, and only a higher one for 25. It found one for 1 of the 2 that had none.", "In 14 random cases with no spin in the narrower cells, VASP's r²SCAN+rVV10 gave the saddles' heights over their two ends within 0.008 eV of this program's on average (1.0% of their mean size), and 0.04 eV at worst."], "outcome": "On the lowest proposed path DFT found no saddle, and its start relaxed straight to the products. The top is no stationary point: DFT relaxed it with its reacting coordinates held where PET-MAD's path was highest, and with springs on any other bond within the adsorbate that was about to part.", "top_above_the_reactants_eV": {"covered": {"rev-vdW-DF2": 0.23, "r²SCAN+rVV10": 0.21, "optB88-vdW": 0.36, "RPBE": 0.57, "range": "0.36 eV, 105% of their mean size (0.15 eV without RPBE)"}, "clean": {"rev-vdW-DF2": 0.22, "r²SCAN+rVV10": 0.23, "optB88-vdW": 0.28, "RPBE": 0.3}}, "top_above_the_free_molecule_eV": {"covered": {"rev-vdW-DF2": -1.74, "r²SCAN+rVV10": -1.98, "optB88-vdW": -1.7, "RPBE": -0.33, "range": "1.65 eV, 115% of their mean size (0.28 eV without RPBE)", "signs": "agree"}, "clean": {"rev-vdW-DF2": -1.68, "r²SCAN+rVV10": -1.94, "optB88-vdW": -1.55, "RPBE": -0.74}}, "entrance": "PET-MAD pressed the molecule through the layer onto the slab and lifted it off in several ways, and DFT relaxed only the highest point of the lowest one or two, with the height of its centre held and springs that keep its bonds from stretching far, which can raise it. A point whose layer then moved by over 0.8 Å is passed over, so the easiest way in may be lower. It lay 3.6 Å from the slab, and at -0.25 eV against the free molecule in rev-vdW-DF2. So no clear barrier over the gas was seen, but the potential may hide one further in. The layer moved by up to 0.5 Å in that relaxation, so a point further in may lie higher.", "rates": {"about": "By transition-state theory, at kT/h over the highest in free energy of the top and the two sides, with no tunnelling, diffusion or count of equivalent paths. Where two fragments meet, a constant is per site, and is to be multiplied by both coverages. The adsorbate's atoms vibrate harmonically on a rigid slab, with imaginary modes and those under 50 cm⁻¹ raised to that, which understates the entropy of what is loosely bound. They leave out the layer's own vibrations and the entropy of its arrangements. The products apart have no energy here, so no rise to them is counted.", "°C": [200, 300, 400], "forward": {"rev-vdW-DF2_zero_point_change_to_the_top_eV": 0.0, "rev-vdW-DF2_prefactor_over_the_top_at_300_°C_per_s": "1.0e+12", "log10_rate_constant_per_s": {"rev-vdW-DF2": [9.5, 9.9, 10.2], "r²SCAN+rVV10": [9.7, 10.1, 10.4], "optB88-vdW": [8.1, 8.8, 9.3], "RPBE": [5.9, 7.0, 7.7], "range": [3.8, 3.1, 2.7], "range_without_RPBE": [1.6, 1.3, 1.1]}}, "from_the_gas": {"about": "Of an ideal gas that is trapped at every collision, and then either leaves or takes this step, on 15 sites a nm². It assumes a free way to where the path begins, which may be a ready hole in the layer, so the real chance may be orders of magnitude lower.", "collisions_per_site_and_s_at_10_Pa": [8600.0, 7800.0, 7200.0], "log10_chance_per_collision_if_the_way_in_is_free": {"rev-vdW-DF2": [0.0, 0.0, 0.0], "r²SCAN+rVV10": [0.0, 0.0, 0.0], "optB88-vdW": [0.0, 0.0, 0.0], "RPBE": [-4.3, -4.7, -4.9], "range": [4.3, 4.7, 4.9], "range_without_RPBE": [0.0, 0.0, 0.0]}}}, "in_rev-vdW-DF2": {"apart": {"AlH3(N(CH3)3)*": "Al to 3 Al; H to 1 Al (×3); Al to a spectator's Cl", "H*": "H to 1 Al and 2 Ti"}, "along_the_path": {"top": {"eV_against_the_top_on_the_structures_mesh": 0.0, "parting_Al1–H17_Å": 2.03, "bonded": "Al to 4 Al and 1 Ti; H to 1 Al (×2); H to 2 Al and 2 Ti; Al to a spectator's Cl"}, "after": {"eV_against_the_top_on_the_structures_mesh": -0.1, "parting_Al1–H17_Å": 2.35, "bonded": "Al to 4 Al and 1 Ti; H to 1 Al (×2); H to 2 Al and 2 Ti; Al to a spectator's Cl"}}, "at_the_top": {"bonds_to_the_slab_Å": {"Al1–Al(s)": [2.73, 2.8, 3.03, 3.06], "Al1–Ti(s)": [2.99], "H15–Al(s)": [1.77], "H16–Al(s)": [1.71], "H17–Ti(s)": [1.85, 1.95], "H17–Al(s)": [1.96, 2.0]}, "own_bonds_Å": {"Al1–N6": 2.16, "C2–N6": 1.5, "N6–C7": 1.49, "N6–C11": 1.49, "Al1–H15": 1.71, "Al1–H16": 1.74}, "bader_charge_e": -0.77, "bader_charges_e": {"Al1": 1.77, "C2": 0.26, "N6": -1.1, "C7": 0.29, "C11": 0.27}, "work_function_eV": {"the_layer_alone": 5.25, "with_it": 4.33}, "wavenumbers_cm-1": "78 93 106 132 167 207 240 248 279 301 315 321 422 430 513 572 725 792 814 956 965 1030 1083 1085 1105 1209 1212 1216 1228 1277 1324 1383 1390 1394 1429 1430 1435 1436 1457 1460 1466 1521 2928 2940 2947 3015 3018 3044 3053 3059 3086", "to_the_nearest_spectators_Å": ["Al1–Cl(l) 2.43", "H4–Cl(l) 2.69", "H4–Cl(l) 2.96"], "structure_Å": "Al1 0.00 0.00 0.85; C2 -0.04 -1.21 3.45; H3 -1.13 -1.10 3.39; H4 0.27 -2.09 2.88; H5 0.25 -1.35 4.51; N6 0.62 0.01 2.92; C7 0.24 1.16 3.79; H8 0.65 2.09 3.39; H9 -0.85 1.23 3.86; H10 0.65 0.98 4.80; C11 2.10 -0.16 3.04; H12 2.36 -0.26 4.11; H13 2.42 -1.07 2.52; H14 2.62 0.71 2.63; H15 -1.18 -1.23 0.91; H16 1.34 -1.11 0.81; H17 0.06 -1.04 -0.90; Ti(s) -0.02 0.35 -2.13; Al(s) 2.05 -1.04 -0.74; Al(s) -1.89 -1.20 -0.71; Al(s) 1.82 1.73 -0.85; Al(s) -1.97 1.71 -0.74; Ti(s) 0.09 -2.48 -2.21; Cl(l) -1.87 1.37 1.56; Cl(l) 2.10 -3.60 1.62; Cl(l) -1.61 -4.13 1.84"}}, "doubts": ["Some of these results are doubtful; see the notes after them."], "notes_on_the_results": {"doubts": ["AlH3(N(CH3)3)*, with the layer, moves an atom of the slab by about 1.84 Å, so it doesn't simply lie on the face as that was cut.", "In rev-vdW-DF2 2 of 7 starts of AlH3(N(CH3)3)* didn't stay as they were. The lowest of those became AlH2(N(CH3)3)* + H*, 0.12 eV above the given state, which may be short-lived.", "On PET-MAD 19 of 112 starts of AlH3(N(CH3)3)* broke up, so it may split where it reaches the slab, as most of those starts put it in a ready hole in the layer. Its state is only the lowest that stayed whole.", "H*, with the layer, moves an atom of the slab by about 1.71 Å, so it doesn't simply lie on the face as that was cut.", "In rev-vdW-DF2 1 of 5 starts of H* didn't stay as they were. The lowest of those moved an atom of the surface by 2.0 Å, 0.25 eV below the given state, which may be short-lived.", "The top, with the layer, moves an atom of the slab by about 1.97 Å, so it doesn't simply lie on the face as that was cut.", "The top is taken against the reactant's rearranged layer too.", "The layer itself may not last. In rev-vdW-DF2 a structure of it in which one of the slab's atoms left its site lay 0.17 eV lower, and was set aside.", "Another path has a saddle in rev-vdW-DF2, at +1.11 eV from this top."]}, "run_times": ["a search for a fragment's layers with the learned potential PET-MAD (108 atoms): 5,760 s on 16 vCPUs (AMD EPYC).", "anneals by molecular dynamics, and relaxations with a learned potential, and not DFT (96 atoms): 136 s on one shared H100.", "relaxations with a learned potential, and not DFT (96 atoms): 2 s on one shared H100.", "rev-vdW-DF2 relaxation of a slab in our DFT code, 5 runs (96 atoms): 89 to 241 s each on 16 vCPUs (AMD EPYC).", "rev-vdW-DF2 single point on a slab in our DFT code, with a search for lower electronic states, 6 runs (96 to 113 atoms): 26 to 666 s each on 16 vCPUs (AMD EPYC, Intel Xeon).", "a search for a fragment's poses with the learned potential PET-MAD (101 atoms): 606 s on 16 vCPUs (AMD EPYC).", "a search for a step's saddles with the learned potential PET-MAD, 2 runs (101 to 113 atoms): 1,276 to 2,276 s each on 16 vCPUs (AMD EPYC, Intel Xeon).", "a search for a fragment's poses among spectators with the learned potential PET-MAD (113 atoms): 3,431 s on 16 vCPUs (AMD EPYC).", "rev-vdW-DF2 search for a saddle and its ends in our DFT code, with the learned potential PET-MAD choosing the steps (113 atoms): 908 s on 16 vCPUs (AMD EPYC).", "r²SCAN+rVV10 single point on a slab in our DFT code, with a search for lower electronic states, 3 runs (96 to 113 atoms): 127 to 523 s each on 16 vCPUs (AMD EPYC).", "optB88-vdW single point on a slab in our DFT code, with a search for lower electronic states, 3 runs (96 to 113 atoms): 58 to 271 s each on 16 vCPUs (AMD EPYC, Intel Xeon).", "RPBE single point on a slab in our DFT code, with a search for lower electronic states, 3 runs (96 to 113 atoms): 43 to 126 s each on 16 vCPUs (AMD EPYC, Intel Xeon).", "rev-vdW-DF2 force constants of an adsorbate by finite differences in our DFT code, 3 runs (113 atoms): 476 to 860 s each on 16 vCPUs (AMD EPYC)."]}